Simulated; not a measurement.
{"formula": "Cr2B", "space_group": "I4/mcm", "property": "dilute substitutional solute", "of": {"solute": "S"}, "method": {"name": "r²SCAN supercell, relaxed in a fixed cell and corrected for its strain", "program": "dft", "known_error": "In pure non-magnetic metals, plain r²SCAN missed 22 measured heats of solution by 0.13 eV on average and up to 0.5, 32 changes of volume by 0.6 Å³ and up to 3.8, with transition metals' the worst, and 18 bindings with a vacancy by 0.07 eV and up to 0.2, and all three heats at saturation were 0.3 to 0.7 eV too high; no compound was checked."}, "notes": ["One atom of S took the place of one of B or Cr in a supercell of 96 atoms that repeats every 10.2 Å, and the atoms were relaxed in the fixed cell. Each of two unlike sites was calculated.", "The remaining notes are on the crystal's structure and ground state.", "A real form can lie above another if it is made at high pressure or temperature. DFT can also misrank two forms, as r²SCAN puts rutile above anatase, and hcp Co above bcc.", "r²SCAN puts the magnetic metals Cr, Fe and Co too low in energy beside many of their compounds, so one that has been made can seem unstable, most of all where that element is among its competing phases."], "caution": "Some of these results are doubtful; see the notes after them.", "structure": {"cell": {"a": 5.108, "c": 4.245}, "sites": [["Cr", "8h", 0.166, 0.666, 0], ["B", "4a", 0, 0, 0.25]], "relaxed_in": "r²SCAN", "starting_structure": "a measured one from the Crystallography Open Database"}, "values": {"replaces": "B", "heat_of_solution_from_its_element_eV": 0.48, "chemical_potential_of_the_replaced_atom_for_that_heat_from_its_element_eV": -0.85, "heat_of_solution_at_saturation_eV": 2.27, "change_of_volume_Å3_per_solute_atom": 5.4}, "ground_state": {"method": "r²SCAN", "program": "dft", "energy_above_hull_meV_per_atom": 66, "magnetic_order": "none"}, "notes_on_the_results": {"notes": ["Its heat of solution on B is 0.48 eV, counted from orthorhombic S₈ (space group Fddd). By these energies the host lies above a mixture of other phases, and so can't grow in equilibrium. The conditions that those would set stand in for its growth, with a chemical potential, counted from the element at 0 K, of −0.85 eV for B. The heat would be 2.76 eV on Cr. At saturation the heat on B is 2.27 eV, with chemical potentials, counted from the elements at 0 K, of −1.79 eV for S and −0.85 eV for B, in equilibrium with elemental Cr, solid CrB from the Materials Project and solid Cr₅S₆ from the Materials Project. The higher the heat at saturation, the less dissolves. The host lies 66 meV per atom above its competing phases of other formulas, and is taken as level with them for the chemical potentials, which is a convention: setting them by the host and some of those phases could move a heat by many times that much.", "With the S on B, relaxing moves the nearest atoms: 2 B by 0.17 Å outwards; 8 Cr by 0.05 Å outwards. The S stays on the site, and as nearest neighbours has 8 Cr at 2.23 Å and 2 B at 2.29 Å. By the cell's stress and the host's bulk modulus, each atom of S would swell the crystal by 5.4 Å³, or 58% of a mean atom's volume. For the fixed cell's strain, 0.02 eV has been taken off its energy there. This state has no moments, and no run started with one on the solute.", "With the S on Cr, a check fails. It changes the moments of atoms over 5.0 Å away by up to 0.3 μB, so the supercell has left the crystal's magnetic state. That bears only on a much dearer site's figure.", "No site between the atoms was calculated. Each cell was relaxed again after the S had been pushed 0.3 Å off its place, so that no symmetry could hold it. That relaxation gained 0.08 eV for the lone S on Cr, but a later run or check failed there, so the results above leave that out. A lower form may still have been missed. Zero-point motion and the entropy of vibrations are left out.", "The remaining notes are on the crystal's structure and ground state.", "Another structure of this formula, one from the Materials Project in space group Fddd, lies 7 meV per atom below the crystal."]}, "run_times": {"this_property": ["Choice of a supercell: 2 s on 16 vCPUs (Intel Xeon).", "r²SCAN single point (6 atoms, 3,200 k-points): 24 s on 16 vCPUs (AMD EPYC).", "r²SCAN single point, 8 runs: from 22 s (6 atoms, 3,200 k-points) to 19 min (96 atoms, 200 k-points, spin-polarised) on 16 vCPUs (AMD EPYC), summing to 44 min.", "r²SCAN single point (96 atoms, 200 k-points, spin-polarised): 43 min on 32 vCPUs (Intel Xeon).", "r²SCAN relaxation in a fixed cell, 8 runs (96 atoms, 16 k-points): from 37 s (4 steps) to 9.1 min (spin-polarised, 7 steps) on 16 vCPUs (AMD EPYC), summing to 20 min.", "Together these used 40 vCPU-hours.", "Its runs, timed or not, include those on the perfect crystal, but not any shared ones behind its elements' energies and its competing phases."]}}